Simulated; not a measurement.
{"formula": "Cd4As2I3", "space_group": "Pa-3", "property": "the gap and the moments in a hybrid functional", "method": {"name": "a hybrid functional, starting from the crystal as relaxed in r²SCAN+rVV10", "program": "dft", "settings": {"hybrid": "r2SCAN0"}, "run_in": "r²SCAN0", "as_run": ["The DFT code calculated the crystal as relaxed in r²SCAN+rVV10, with no atom moved, in r²SCAN0, which has 25% exact exchange at every range, with the rest of exchange and correlation from r²SCAN."], "in_general": "Bands and any moments are made self-consistent in the hybrid from the ground state's magnetic order, with atoms held and without spin–orbit coupling. The less a crystal screens, the more exact exchange it needs. In our tests against 125 nonmagnetic solids' measured gaps, HSE06 was mostly nearer where PBE0 gave under 5 eV, which averaged 0.5 too wide. PBE0 was nearer above. Beyond 6.5 eV both fell short. The DFT code gives the levels and the moments, and our own scripts find the band edges among them.", "caveats": ["Spin–orbit coupling, which is left out, may narrow this gap. In our tests on 207 iodides, pooled over methods from PBE and r²SCAN to hybrids and G₀W₀, it took 0.2 eV off the gap in the median, and up to 0.5."]}, "notes": ["The DFT code calculated the crystal as relaxed in r²SCAN+rVV10, with no atom moved, in r²SCAN0, which has 25% exact exchange at every range, with the rest of exchange and correlation from r²SCAN."], "values": {"band_gap_by_r²SCAN0_in_eV": 3.11}, "structure": {"cell": {"a": 13.018}, "sites": [["Cd", "8c", 0.2174, 0.2174, 0.2174], ["Cd", "24d", 0.0003, 0.244, 0.5332], ["As", "8c", 0.1029, 0.1029, 0.1029], ["As", "8c", 0.4465, 0.4465, 0.4465], ["I", "24d", 0.0619, 0.7427, 0.6879]], "relaxed_in": "r²SCAN+rVV10", "starting_structure": "a measured one from the Crystallography Open Database"}, "notes_on_the_results": {"notes": ["Band gap (r²SCAN0): 3.11 eV, indirect, from a point near k = (0.33, 0, 0) to Γ. At their nearest, the two edges' k-points lie 0.16 Å⁻¹ apart. The least direct gap is 3.14 eV, at Γ. Spin–orbit coupling, which is left out, may narrow this gap. In our tests on 207 iodides, pooled over methods from PBE and r²SCAN to hybrids and G₀W₀, it took 0.2 eV off the gap in the median, and up to 0.5. r²SCAN+rVV10's own gap is 1.82 eV, and its least direct gap is 1.85 eV. Here k is in the reciprocal axes of the conventional cell."]}, "run_times": {"this_calculation": ["r²SCAN0 single point with band energies (72 atoms, 4 k-points, bands at 1 k-point): 5.2 min on 32 vCPUs (AMD EPYC)."]}}